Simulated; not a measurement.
{"material": "amorphous Si₃₅Se₆₅", "family": "selector and phase-change alloys", "design": {"base": "Se", "second": "Si", "second_percent": 35, "third": null, "third_percent": 0, "fourth": null, "fourth_percent": 0}, "nominal_atomic_percent": {"Se": 65.0, "Si": 35.0}, "method": "A learned potential (a NEP) cooled 6 melts of about 100 atoms (starting temperature 1200 K) at 0.7 K/ps, under 0.3 GPa, and another, PET-MAD, annealed them. r²SCAN+rVV10 then relaxed each glass's atoms and volume at 0 K. The melts were cooled under a load, which was chosen to bring six trial glasses near their measured densities. So fast a quench leaves more disorder than a real glass has, and the composition may really crystallise or unmix. VASP then calculated the cells in r²SCAN+rVV10 at one k-point, without spin. A cell counts as relaxed if no force is over 0.15 eV/Å. A learned potential proposes how the ions follow a strain or a field, and directions in which it slides are pinned. That can leave one cell's modulus a fifth too high. The moduli are Voigt's averages, an upper bound. Neighbours are counted within 0.4 Å of the sum of their covalent radii but not across four-membered rings, and their means are over the atoms. The mean bond length averages each kind of bond's median. The formation energy is from the elements' crystals and molecules, whose runs had their own cutoff and k-meshes, with no correction. The electrons' responses are plain r²SCAN's. The spectrum is of independent electrons on a finer mesh, with the empty bands raised by HSE06's shift. Tauc's line is fitted where α is 100,000 to 400,000 per cm. The index is at 1550 nm, from that spectrum alone. The index leaves out the defects' absorption, below the Tauc gap or under 0.25 eV in r²SCAN. A nearly gapless cell's index can be a fifth from the others'.", "check_against_measurements": {"summary": "Against measurements on chalcogenide films and glasses, this method's mean error, and its root-mean-square error in a change, were: density 3% low and 4% (32 cases, and 1 with no value); Young's modulus 14% low and 20% (32 cases); index 7% high and 11% (18 cases); dielectric constant κ 4% high and 24% (8 cases, and 2 with no value); Tauc gap 22% low and 29% (27 cases). Over amorphous materials of all sorts, they were 1% high and 2% for 50 bond lengths, and 1% high and 13% for 53 coordination numbers. Between like materials the Tauc gap did no better than predicting no change. There were too few cases to judge dielectric constant κ. No formation energy or thermal conductivity was compared.", "properties": {"density": {"bar": "met", "least_change_taken_as_resolved": "10%"}, "Young's modulus": {"bar": "missed, with an error in a change of 20%, against a bar of 13% and 44% for predicting no change", "least_change_taken_as_resolved": "22%"}, "refractive index": {"bar": "missed, with an error in a change of 11%, against a bar of 3.5% and 22% for predicting no change", "least_change_taken_as_resolved": "13%"}, "mean bond length": {"bar": "missed, with an error in a change of 2.7% among films, against a bar of 2% and 22% for predicting no change", "least_change_taken_as_resolved": "4%"}, "mean coordination number": {"bar": "missed, with an error in a change of 13% (15% among films), against a bar of 10% and 69% for predicting no change", "least_change_taken_as_resolved": "17%"}}, "failed": {"Tauc gap, between like materials": "an error in a change of 29%, against a bar of 9% and 24% for predicting no change"}}, "remarks": ["Tauc's line is fitted to the cells' mean r²SCAN spectrum of independent electrons, raised by that much, where α is 100,000 to 400,000 cm⁻¹."], "density_g_per_cm3": {"mean": 3.271, "standard_error": 0.029, "cells": 6}, "youngs_modulus_gpa": {"mean": 14.959, "standard_error": 1.223, "cells": 5}, "refractive_index": {"mean": 2.145, "standard_error": 0.017, "cells": 4}, "static_dielectric_constant": {"mean": 6.083, "standard_error": 0.122, "cells": 4}, "tauc_gap_ev": {"mean": 2.618, "standard_error": 0.073, "cells": 4}, "mean_coordination": {"mean": 2.697, "standard_error": 0.006, "cells": 6}, "mean_bond_length_angstrom": {"mean": 2.295, "standard_error": 0.001, "cells": 6}, "formation_energy_ev_per_atom": {"mean": -0.376, "standard_error": 0.006, "cells": 6}, "reuss_lower_bound_on_youngs_modulus_gpa": 11.525, "neighbours": {"Se": {"Se": {"number": 0.041, "median_distance_angstrom": 2.373}, "Si": {"number": 1.967, "median_distance_angstrom": 2.291}}, "Si": {"Se": {"number": 3.652, "median_distance_angstrom": 2.291}, "Si": {"number": 0.324, "median_distance_angstrom": 2.36}}}, "spectrum": {"note": "Near and below the gap it includes the defect states that so fast a quench leaves.", "photon_energy_ev": [1.6, 2.1, 2.6, 3.1, 3.6, 4.1, 4.6, 5.1, 5.6], "epsilon_2": [0.002, 0.159, 0.245, 0.766, 1.691, 2.999, 4.29, 5.015, 6.02]}, "notes_on_the_results": {"remarks": ["Cell 6 gave no elastic constants. The learned potential, which proposes the ions' moves, kept sliding into other minima.", "HSE06's highest filled and lowest empty levels at Γ, which may be a defect's, lie 1.86, 1.67, 1.76, 2.30 eV apart in the cells. It puts the six levels on each side of the gap 0.59 eV further apart, on average, than r²SCAN does.", "The cells' own indices are 2.144, 2.150, 2.102, 2.183, and those cells' mean density is 3.283 g/cm³."]}, "run_times": ["melt and quench on a learned NEP in LAMMPS, and an anneal on PET-MAD-S 1.6, 6 runs (100 atoms): 746 to 1,055 s each on 4 vCPUs (AMD EPYC, Intel Xeon).", "r²SCAN+rVV10 relaxation in VASP, 6 runs (100 atoms): 335 to 8,441 s each on 16 vCPUs (AMD EPYC, Intel Xeon).", "r²SCAN response to a field in VASP, 4 runs (100 atoms): 1,998 to 2,507 s each on 16 vCPUs (AMD EPYC).", "r²SCAN+rVV10 force constants in VASP, 4 runs (100 atoms): 446 to 865 s each on 16 vCPUs (AMD EPYC, Intel Xeon).", "r²SCAN+rVV10 elastic constants in VASP, 5 runs (100 atoms): 780 to 1,644 s each on 16 vCPUs (AMD EPYC, Intel Xeon).", "HSE06 levels in VASP, 4 runs (100 atoms): 145 to 185 s each on 16 vCPUs (AMD EPYC, Intel Xeon).", "r²SCAN optical spectrum in VASP, 4 runs (100 atoms): 551 to 667 s each on 16 vCPUs (AMD EPYC).", "r²SCAN+rVV10 elastic constants in VASP, with no result: 1,610 s on 16 vCPUs (AMD EPYC)."]}